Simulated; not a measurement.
{"material": "Pb on InAs(001)", "family": "semiconductors under one contact", "design": {"semiconductor": "InAs", "face": "(001)", "contact": "Pb"}, "name": "Pb on InAs(001)", "semiconductor": "InAs", "semiconductor_face": "(001)", "contact": "Pb", "contact_structure": "fcc", "contact_space_group": "Fm-3m", "spin": "none, so any magnetic order is left out", "terminating_element": null, "segregated_element": null, "method": "Periodic cells of alternating semiconductor and contact, each with two interfaces and its own orientation of the contact, which takes the strain. The learned potential PET-MAD chose each cell's endings and arrangement. Our DFT code then relaxed all but the semiconductor's middle in r²SCAN (PAW, 480 eV). A barrier joins r²SCAN's Fermi level to the bulk's HSE06 band edges through the electrostatic potential in that middle, with spin–orbit coupling in the valence edge. It and the interface energy are means of the cell's two interfaces. The interface energy is against the bulk semiconductor and the strained contact, whose strain energy is the learned potential's, at the chemical potentials given, which are in the middle of any range that is left free, and against the pure element for any added atoms. That with no reservoir has each cell at the potentials that favour it least, of those that the two crystals allow. A relaxation has settled once its forces are under 0.12 eV/Å and the next step promises under 0.03 eV, or once they are under 0.35 eV/Å and two steps have gained under 0.03 eV.", "check_against_measurements": {"summary": "The calculated electron barriers were compared with 84 published values, for cleanly laid metals and a few silicides on 16 semiconductors, and their difference between two semiconductors under one contact was 0.42 eV off (root mean square), or 0.38 eV without two partly finished cases. Diamond, SiC, GaN and ZnO were then set aside, as their barriers had been 0.6 to 1.2 eV off in separate checks of changing the contact, and on the other eleven it was 0.30 eV off, against 0.58 eV for predicting none, with barriers that were 0.16 eV too low on average, and nearly 0.4 eV on ZnS, ZnTe and CdTe. The difference between two contacts on one III–V crystal was worse than predicting none, and so was that between two nitrides or other such compounds on Si or Ge. On Ge, counting a later comparison, six of the seven contacts that were calculated under 0.35 eV measure 0.49 to 0.60. The ordered alloys, InAs, GaSb, AlSb, AlP, BP, BAs, BeTe, CdSe, the polar faces of CdS, compound contacts on any of these but Si and Ge, hole barriers, interface energies and the effect of changing the face are unchecked.", "properties": {"electron barrier": {"bar": "missed, with an error in a change of 0.42 eV, against a bar of 0.40 and 1.50 for predicting no change, once two partly finished cases are counted", "least_change_taken_as_resolved": "0.45 eV"}}, "failed": {"a barrier's change between two contacts on one III–V crystal": "an error in a change of 0.22 eV, against a bar of 0.40 and 0.17 for predicting no change", "a barrier's change between two nitrides or other such compounds on Si or Ge": "an error in a change of 0.36 eV, against a bar of 0.40 and 0.26 for predicting no change"}}, "notes": ["arsenic's chemical potential is against its layers as r²SCAN relaxed them, which lie much further apart than in grey arsenic", "every interface is clean and at 0 K; the search lets the outer 3 to 4 Å of each crystal mix, which for a reactive metal can take up most or all of the contact, as that may be only 11 Å thick", "the search is short and can miss the lowest arrangement, and the barriers have no image lowering or band bending", "the k-mesh is shifted to leave out the zone's centre, so states at a band's very edge aren't sampled; a negative barrier means that the Fermi level lies in the band, and its size is rough", "VASP supplied the band edges' small steps from the k-mesh to the true extrema, and the spin–orbit shift"], "caution": "Some of these results are doubtful; see the notes after them.", "electron_barrier_eV": -0.17, "hole_barrier_eV": 0.42, "hse06_band_gap_eV": 0.25, "interface_energy_J_per_m2": 0.46, "interface_energy_with_no_reservoir_J_per_m2": 0.63, "values_are": "means over the cells", "cells_without_a_result": 0, "barrier_standard_error_eV": 0.08, "barrier_standard_error_is": "from the 0.14 eV by which such a contact's cells usually scatter", "chemical_potentials_against_the_elements_eV": {"In": -0.39, "As": -0.39, "Pb": 0.0}, "cells": [{"contact_face": "(100)", "contact_strains_percent": [-3.4, -3.4], "area_angstrom2": 93.3, "formula": "As45In40Pb46", "electron_barrier_eV": -0.14, "hole_barrier_eV": 0.39, "interface_energy_J_per_m2": 0.45, "k_mesh": [4, 4, 1], "largest_force_eV_per_angstrom": 0.059, "relaxation_settled": true, "thickest_mixed_layer_angstrom": 0.0, "contact_atoms": 46, "contact_atoms_over_3.6_angstrom_from_the_semiconductors": 36, "structure_from_the_learned_potential": {"lattice_angstrom": [[4.319, 8.638, 0.0], [-8.638, 4.319, 0.0], [4.87, -0.959, 42.817]], "species": ["Pb", "Pb", "Pb", "Pb", "Pb", "Pb", "Pb", "Pb", "Pb", "Pb", "Pb", "Pb", "Pb", "Pb", "Pb", "As", "As", "As", "As", "As", "In", "In", "In", "In", "In", "As", "As", "As", "As", "As", "In", "In", "In", "In", "In", "As", "As", "As", "As", "As", "In", "In", "In", "In", "In", "As", "As", "As", "As", "As", "In", "In", "In", "In", "In", "As", "As", "As", "As", "As", "In", "In", "In", "In", "In", "As", "As", "As", "As", "As", "In", "In", "In", "In", "In", "As", "As", "As", "As", "As", "In", "In", "In", "In", "In", "As", "As", "As", "As", "As", "In", "In", "In", "In", "In", "As", "As", "As", "As", "As", "Pb", "Pb", "Pb", "Pb", "Pb", "Pb", "Pb", "Pb", "Pb", "Pb", "Pb", "Pb", "Pb", "Pb", "Pb", "Pb", "Pb", "Pb", "Pb", "Pb", "Pb", "Pb", "Pb", "Pb", "Pb", "Pb", "Pb", "Pb", "Pb", "Pb", "Pb"], "cartesian_positions_angstrom": [[0.588, 5.994, -18.41], [-4.582, 11.236, -18.332], [-5.745, 3.768, -18.176], [-2.556, 4.837, -18.204], [-3.6, 8.025, -18.219], [-0.354, 9.203, -18.162], [-6.842, 6.971, -18.264], [-1.441, 1.614, -18.22], [2.271, 8.015, -15.893], [2.038, 4.791, -15.864], [-4.281, 4.302, -14.776], [-3.773, 8.596, -14.651], [-0.541, 8.643, -14.638], [-7.859, 4.318, -14.693], [-0.782, 4.279, -14.669], [-0.01, 2.13, -13.048], [-4.239, 10.813, -13.009], [-0.083, 6.433, -12.994], [-0.009, 10.804, -12.972], [-4.308, 6.444, -12.973], [2.16, 6.468, -11.529], [-6.509, 6.541, -11.471], [-2.141, 2.069, -11.458], [-2.148, 10.816, -11.381], [-2.18, 6.441, -11.372], [-6.479, 4.373, -9.93], [-2.159, 4.245, -9.926], [2.165, 4.352, -9.94], [2.155, 8.577, -9.931], [-2.16, 8.631, -9.897], [-8.635, 4.316, -8.401], [-0.0, 4.31, -8.402], [-4.321, 4.314, -8.395], [-4.324, 8.644, -8.384], [0.002, 8.62, -8.382], [0.0, 10.79, -6.873], [-4.318, 6.475, -6.873], [-4.319, 10.802, -6.868], [0.001, 2.154, -6.874], [0.001, 6.461, -6.868], [2.16, 6.478, -5.344], [-2.16, 2.16, -5.344], [-2.16, 6.478, -5.344], [-2.16, 10.797, -5.344], [-6.478, 6.478, -5.344], [2.16, 8.638, -3.818], [-2.16, 4.319, -3.818], [-2.16, 8.638, -3.818], [-6.478, 4.319, -3.818], [2.16, 4.319, -3.818], [-4.319, 8.638, -2.29], [0.0, 0.0, -2.29], [0.0, 4.319, -2.29], [0.0, 8.638, -2.29], [-4.319, 4.319, -2.29], [-4.319, 10.797, -0.764], [0.0, 2.16, -0.764], [0.0, 6.478, -0.764], [-4.319, 2.16, -0.764], [-4.319, 6.478, -0.764], [-2.16, 6.478, 0.764], [-2.16, 10.797, 0.764], [-6.478, 6.478, 0.764], [2.16, 6.478, 0.764], [-2.16, 2.16, 0.764], [-2.16, 8.638, 2.29], [-6.478, 4.319, 2.29], [2.16, 4.319, 2.29], [2.16, 8.638, 2.29], [-2.16, 4.319, 2.29], [0.0, 4.319, 3.818], [0.0, 8.638, 3.818], [-4.319, 4.319, 3.818], [-4.319, 8.638, 3.818], [4.319, 8.638, 3.818], [0.0, 6.478, 5.344], [-4.319, 2.16, 5.344], [-4.319, 6.478, 5.344], [-4.319, 10.797, 5.344], [0.0, 2.16, 5.344], [-6.476, 6.486, 6.86], [2.158, 6.484, 6.868], [-2.161, 2.168, 6.867], [-2.161, 6.48, 6.871], [-2.164, 10.8, 6.861], [-6.482, 4.324, 8.376], [2.089, 8.642, 8.395], [-2.104, 4.324, 8.405], [-2.205, 8.645, 8.41], [-6.438, 8.639, 8.408], [-0.039, 0.021, 9.846], [-4.299, 4.306, 9.861], [-0.077, 8.62, 9.943], [0.07, 4.345, 9.939], [-4.324, 8.64, 9.994], [-4.363, 10.882, 11.467], [-0.032, 2.148, 11.445], [-4.307, 2.171, 11.461], [-4.295, 6.405, 11.481], [-0.004, 6.482, 11.526], [2.138, 7.257, 13.149], [-2.138, 5.716, 13.174], [-2.159, 11.325, 13.123], [-6.514, 5.915, 13.107], [-2.163, 2.243, 13.259], [-2.958, 8.508, 14.286], [-6.186, 8.735, 14.416], [0.192, 4.927, 16.702], [-4.211, 7.055, 16.856], [-7.413, 6.003, 16.666], [-1.908, 11.384, 16.647], [-0.872, 8.168, 16.743], [2.314, 9.32, 16.668], [-3.062, 3.872, 16.745], [-5.121, 10.495, 16.866], [-4.108, 12.594, 19.332], [-3.038, 9.276, 19.242], [0.195, 10.338, 19.234], [1.288, 7.096, 19.259], [-6.334, 8.183, 19.229], [-5.226, 4.88, 19.312], [-1.977, 6.041, 19.291], [-0.917, 2.793, 19.202], [-5.315, 10.368, 21.949], [-4.12, 7.121, 21.994], [-0.88, 8.181, 22.081], [0.162, 4.929, 22.08], [-7.36, 6.062, 22.119], [-1.986, 11.47, 22.082], [-3.086, 3.84, 22.035], [2.419, 9.271, 21.985]]}, "structure_relaxed_in_r2scan": {"lattice_angstrom": [[4.319, 8.638, 0.0], [-8.638, 4.319, 0.0], [4.916, -0.94, 42.912]], "species": ["Pb", "Pb", "Pb", "Pb", "Pb", "Pb", "Pb", "Pb", "Pb", "Pb", "Pb", "Pb", "Pb", "Pb", "Pb", "As", "As", "As", "As", "As", "In", "In", "In", "In", "In", "As", "As", "As", "As", "As", "In", "In", "In", "In", "In", "As", "As", "As", "As", "As", "In", "In", "In", "In", "In", "As", "As", "As", "As", "As", "In", "In", "In", "In", "In", "As", "As", "As", "As", "As", "In", "In", "In", "In", "In", "As", "As", "As", "As", "As", "In", "In", "In", "In", "In", "As", "As", "As", "As", "As", "In", "In", "In", "In", "In", "As", "As", "As", "As", "As", "In", "In", "In", "In", "In", "As", "As", "As", "As", "As", "Pb", "Pb", "Pb", "Pb", "Pb", "Pb", "Pb", "Pb", "Pb", "Pb", "Pb", "Pb", "Pb", "Pb", "Pb", "Pb", "Pb", "Pb", "Pb", "Pb", "Pb", "Pb", "Pb", "Pb", "Pb", "Pb", "Pb", "Pb", "Pb", "Pb", "Pb"], "cartesian_positions_angstrom": [[0.6, 6.063, -18.407], [-4.428, 11.163, -18.213], [-5.692, 3.753, -18.114], [-2.539, 4.887, -18.324], [-3.586, 8.009, -18.101], [-0.361, 9.225, -18.071], [-6.821, 6.939, -18.255], [-1.464, 1.628, -18.273], [2.211, 8.034, -15.993], [2.082, 4.814, -15.9], [-4.177, 4.297, -14.777], [-3.763, 8.572, -14.618], [-0.563, 8.674, -14.61], [-7.882, 4.322, -14.73], [-0.761, 4.296, -14.719], [-0.03, 2.142, -13.063], [-4.268, 10.821, -13.02], [-0.076, 6.436, -12.999], [-0.007, 10.83, -12.946], [-4.325, 6.417, -12.954], [2.153, 6.471, -11.53], [-6.536, 6.544, -11.488], [-2.134, 2.067, -11.462], [-2.17, 10.83, -11.406], [-2.176, 6.445, -11.394], [-6.489, 4.379, -9.932], [-2.162, 4.25, -9.929], [2.158, 4.353, -9.935], [2.15, 8.577, -9.92], [-2.168, 8.64, -9.909], [-8.638, 4.314, -8.4], [-0.006, 4.314, -8.406], [-4.324, 4.315, -8.408], [-4.325, 8.641, -8.394], [-0.01, 8.626, -8.39], [-0.002, 10.794, -6.874], [-4.32, 6.475, -6.874], [-4.32, 10.798, -6.866], [-0.0, 2.156, -6.873], [-0.002, 6.467, -6.868], [2.16, 6.478, -5.344], [-2.16, 2.16, -5.344], [-2.16, 6.478, -5.344], [-2.16, 10.797, -5.344], [-6.478, 6.478, -5.344], [2.16, 8.638, -3.818], [-2.16, 4.319, -3.818], [-2.16, 8.638, -3.818], [-6.478, 4.319, -3.818], [2.16, 4.319, -3.818], [-4.319, 8.638, -2.29], [0.0, 0.0, -2.29], [0.0, 4.319, -2.29], [0.0, 8.638, -2.29], [-4.319, 4.319, -2.29], [-4.319, 10.797, -0.764], [0.0, 2.16, -0.764], [0.0, 6.478, -0.764], [-4.319, 2.16, -0.764], [-4.319, 6.478, -0.764], [-2.16, 6.478, 0.764], [-2.16, 10.797, 0.764], [-6.478, 6.478, 0.764], [2.16, 6.478, 0.764], [-2.16, 2.16, 0.764], [-2.16, 8.638, 2.29], [-6.478, 4.319, 2.29], [2.16, 4.319, 2.29], [2.16, 8.638, 2.29], [-2.16, 4.319, 2.29], [0.0, 4.319, 3.818], [0.0, 8.638, 3.818], [-4.319, 4.319, 3.818], [-4.319, 8.638, 3.818], [4.319, 8.638, 3.818], [0.0, 6.478, 5.344], [-4.319, 2.16, 5.344], [-4.319, 6.478, 5.344], [-4.319, 10.797, 5.344], [0.0, 2.16, 5.344], [-6.476, 6.48, 6.87], [2.16, 6.482, 6.871], [-2.16, 2.165, 6.879], [-2.162, 6.478, 6.876], [-2.162, 10.799, 6.869], [-6.486, 4.32, 8.381], [2.083, 8.634, 8.395], [-2.105, 4.326, 8.406], [-2.21, 8.644, 8.406], [-6.44, 8.64, 8.401], [-0.047, -0.007, 9.861], [-4.299, 4.31, 9.876], [-0.082, 8.59, 9.954], [0.071, 4.364, 9.951], [-4.328, 8.638, 10.003], [-4.352, 10.863, 11.482], [-0.048, 2.151, 11.402], [-4.283, 2.156, 11.431], [-4.304, 6.414, 11.477], [-0.011, 6.476, 11.549], [2.153, 7.272, 13.18], [-2.173, 5.772, 13.217], [-2.118, 11.346, 13.102], [-6.547, 5.902, 13.077], [-2.152, 2.326, 13.23], [-2.91, 8.595, 14.402], [-6.154, 8.688, 14.459], [0.218, 4.931, 16.713], [-4.311, 6.985, 16.774], [-7.448, 5.902, 16.537], [-1.876, 11.427, 16.657], [-0.836, 8.138, 16.771], [2.305, 9.407, 16.494], [-3.047, 3.917, 16.688], [-5.055, 10.734, 16.663], [-4.067, 12.641, 19.356], [-3.122, 9.273, 19.296], [0.165, 10.227, 19.237], [1.451, 7.002, 19.182], [-6.329, 8.072, 19.247], [-5.1, 4.79, 19.346], [-1.981, 6.077, 19.218], [-0.91, 2.786, 19.013], [-5.403, 10.32, 21.87], [-4.034, 7.159, 22.028], [-0.835, 8.26, 22.24], [0.113, 4.979, 22.247], [-7.311, 6.015, 22.226], [-2.038, 11.441, 21.995], [-3.171, 3.78, 22.227], [2.508, 9.295, 22.104]]}}, {"contact_face": "(111)", "contact_strains_percent": [-0.2, -4.0], "area_angstrom2": 93.3, "formula": "As45In40Pb41", "electron_barrier_eV": -0.18, "hole_barrier_eV": 0.43, "interface_energy_J_per_m2": 0.45, "k_mesh": [4, 2, 1], "largest_force_eV_per_angstrom": 0.046, "relaxation_settled": true, "thickest_mixed_layer_angstrom": 0.0, "contact_atoms": 41, "contact_atoms_over_3.6_angstrom_from_the_semiconductors": 27, "structure_from_the_learned_potential": {"lattice_angstrom": [[4.319, 4.319, 0.0], [-12.957, 8.638, 0.0], [-2.026, -0.888, 40.702]], "species": ["Pb", "Pb", "Pb", "Pb", "Pb", "Pb", "Pb", "Pb", "Pb", "Pb", "Pb", "Pb", "Pb", "Pb", "Pb", "Pb", "As", "As", "As", "As", "As", "In", "In", "In", "In", "In", "As", "As", "As", "As", "As", "In", "In", "In", "In", "In", "As", "As", "As", "As", "As", "In", "In", "In", "In", "In", "As", "As", "As", "As", "As", "In", "In", "In", "In", "In", "As", "As", "As", "As", "As", "In", "In", "In", "In", "In", "As", "As", "As", "As", "As", "In", "In", "In", "In", "In", "As", "As", "As", "As", "As", "In", "In", "In", "In", "In", "As", "As", "As", "As", "As", "In", "In", "In", "In", "In", "As", "As", "As", "As", "As", "Pb", "Pb", "Pb", "Pb", "Pb", "Pb", "Pb", "Pb", "Pb", "Pb", "Pb", "Pb", "Pb", "Pb", "Pb", "Pb", "Pb", "Pb", "Pb", "Pb", "Pb", "Pb", "Pb", "Pb", "Pb"], "cartesian_positions_angstrom": [[-3.469, 7.898, -18.1], [-10.196, 5.926, -18.336], [-1.987, 2.212, -18.1], [-12.648, 8.48, -18.199], [-1.025, 5.552, -18.06], [1.356, 3.175, -18.222], [-6.878, 7.021, -18.334], [-9.282, 9.36, -17.988], [-4.346, 4.559, -18.094], [-6.576, 11.88, -15.677], [-6.31, 5.336, -15.692], [0.086, 4.299, -14.801], [-4.799, 8.578, -14.727], [-8.099, 8.67, -14.686], [3.538, 4.302, -14.684], [-3.453, 4.299, -14.656], [0.035, 6.476, -13.045], [-0.037, 2.132, -13.036], [-4.28, 6.431, -13.0], [-8.686, 10.812, -12.979], [-8.644, 6.458, -12.985], [-2.122, 6.523, -11.454], [-10.848, 10.728, -11.441], [-2.165, 2.152, -11.439], [-6.467, 6.398, -11.449], [-6.498, 10.857, -11.443], [-6.476, 8.626, -9.988], [-2.148, 4.334, -9.948], [2.149, 4.288, -9.946], [-6.46, 4.303, -9.876], [-10.814, 8.63, -9.867], [-0.001, 4.315, -8.403], [-4.344, 8.636, -8.405], [-8.609, 8.628, -8.404], [-4.282, 4.322, -8.379], [4.282, 4.305, -8.375], [-0.004, 2.158, -6.87], [-8.637, 6.472, -6.874], [-8.637, 10.778, -6.866], [0.005, 6.47, -6.87], [-4.319, 6.484, -6.867], [-6.478, 10.797, -5.344], [-2.16, 6.478, -5.344], [-6.478, 6.478, -5.344], [2.16, 2.16, -5.344], [-2.16, 2.16, -5.344], [-10.797, 8.638, -3.818], [-6.478, 4.319, -3.818], [-6.478, 8.638, -3.818], [2.16, 4.319, -3.818], [-2.16, 4.319, -3.818], [-4.319, 8.638, -2.29], [0.0, 4.319, -2.29], [-4.319, 4.319, -2.29], [-8.638, 8.638, -2.29], [0.0, 0.0, -2.29], [-8.638, 6.478, -0.764], [0.0, 6.478, -0.764], [-4.319, 6.478, -0.764], [-8.638, 10.797, -0.764], [0.0, 2.16, -0.764], [-2.16, 6.478, 0.764], [2.16, 2.16, 0.764], [-2.16, 2.16, 0.764], [-6.478, 6.478, 0.764], [-6.478, 10.797, 0.764], [-6.478, 4.319, 2.29], [2.16, 4.319, 2.29], [-2.16, 4.319, 2.29], [-6.478, 8.638, 2.29], [-10.797, 8.638, 2.29], [0.0, 4.319, 3.818], [-8.638, 8.638, 3.818], [0.0, 0.0, 3.818], [-4.319, 4.319, 3.818], [-4.319, 8.638, 3.818], [0.0, 6.478, 5.344], [-8.638, 10.797, 5.344], [0.0, 2.16, 5.344], [-4.319, 6.478, 5.344], [-8.638, 6.478, 5.344], [2.162, 2.197, 6.856], [-6.478, 6.508, 6.873], [-6.48, 10.769, 6.87], [-2.162, 2.165, 6.875], [-2.163, 6.45, 6.862], [-2.154, 8.63, 8.355], [-10.802, 8.652, 8.342], [-2.206, 4.313, 8.428], [2.196, 4.331, 8.42], [-6.471, 8.64, 8.458], [-0.003, 4.33, 9.873], [-4.249, 8.637, 9.928], [-12.887, 8.682, 9.932], [-4.394, 4.322, 9.955], [-8.705, 8.665, 9.906], [-0.043, 6.437, 11.495], [0.03, 2.216, 11.497], [-8.637, 6.5, 11.454], [-8.647, 10.827, 11.47], [-4.301, 6.484, 11.514], [2.218, 2.993, 13.159], [-2.195, 5.541, 13.117], [-6.46, 10.229, 13.12], [-2.172, 2.042, 13.234], [-6.507, 6.908, 13.194], [-5.819, 4.028, 14.256], [-11.666, 8.813, 14.138], [-4.713, 5.435, 16.854], [-9.643, 10.098, 16.44], [-1.451, 6.239, 16.744], [-13.173, 9.096, 16.858], [-2.505, 2.883, 16.675], [-7.228, 7.731, 16.587], [0.841, 3.769, 16.76], [-10.578, 6.734, 16.499], [-3.842, 8.751, 16.527], [-8.242, 11.514, 19.704], [-9.269, 8.185, 19.335], [-2.119, 0.973, 19.666], [-11.61, 10.539, 19.555], [-4.449, 3.372, 19.625], [-1.094, 4.28, 19.718], [-6.92, 5.723, 19.466], [-3.477, 6.705, 19.799], [-5.893, 9.044, 19.505]]}, "structure_relaxed_in_r2scan": {"lattice_angstrom": [[4.319, 4.319, 0.0], [-12.957, 8.638, 0.0], [-1.872, -0.785, 40.764]], "species": ["Pb", "Pb", "Pb", "Pb", "Pb", "Pb", "Pb", "Pb", "Pb", "Pb", "Pb", "Pb", "Pb", "Pb", "Pb", "Pb", "As", "As", "As", "As", "As", "In", "In", "In", "In", "In", "As", "As", "As", "As", "As", "In", "In", "In", "In", "In", "As", "As", "As", "As", "As", "In", "In", "In", "In", "In", "As", "As", "As", "As", "As", "In", "In", "In", "In", "In", "As", "As", "As", "As", "As", "In", "In", "In", "In", "In", "As", "As", "As", "As", "As", "In", "In", "In", "In", "In", "As", "As", "As", "As", "As", "In", "In", "In", "In", "In", "As", "As", "As", "As", "As", "In", "In", "In", "In", "In", "As", "As", "As", "As", "As", "Pb", "Pb", "Pb", "Pb", "Pb", "Pb", "Pb", "Pb", "Pb", "Pb", "Pb", "Pb", "Pb", "Pb", "Pb", "Pb", "Pb", "Pb", "Pb", "Pb", "Pb", "Pb", "Pb", "Pb", "Pb"], "cartesian_positions_angstrom": [[-3.555, 7.906, -18.032], [-10.325, 5.967, -18.325], [-1.923, 2.226, -18.187], [-12.597, 8.486, -18.141], [-1.068, 5.563, -18.098], [1.345, 3.234, -18.261], [-6.85, 6.928, -18.278], [-9.292, 9.271, -18.012], [-4.453, 4.561, -18.2], [-6.532, 11.846, -15.602], [-6.276, 5.297, -15.669], [0.157, 4.339, -14.811], [-4.79, 8.607, -14.697], [-8.054, 8.69, -14.669], [3.558, 4.311, -14.684], [-3.423, 4.338, -14.664], [0.025, 6.517, -13.051], [-0.014, 2.154, -13.049], [-4.262, 6.448, -12.97], [-8.692, 10.823, -12.953], [-8.632, 6.488, -12.96], [-2.108, 6.541, -11.45], [-10.846, 10.73, -11.444], [-2.157, 2.163, -11.478], [-6.451, 6.404, -11.449], [-6.499, 10.868, -11.45], [-6.471, 8.636, -9.983], [-2.137, 4.339, -9.955], [2.144, 4.303, -9.957], [-6.452, 4.315, -9.858], [-10.819, 8.635, -9.855], [0.005, 4.32, -8.411], [-4.344, 8.64, -8.408], [-8.605, 8.633, -8.411], [-4.267, 4.324, -8.383], [4.271, 4.311, -8.382], [-0.004, 2.163, -6.872], [-8.637, 6.478, -6.875], [-8.638, 10.785, -6.869], [0.006, 6.475, -6.871], [-4.318, 6.487, -6.869], [-6.478, 10.797, -5.344], [-2.16, 6.478, -5.344], [-6.478, 6.478, -5.344], [2.16, 2.16, -5.344], [-2.16, 2.16, -5.344], [-10.797, 8.638, -3.818], [-6.478, 4.319, -3.818], [-6.478, 8.638, -3.818], [2.16, 4.319, -3.818], [-2.16, 4.319, -3.818], [-4.319, 8.638, -2.29], [0.0, 4.319, -2.29], [-4.319, 4.319, -2.29], [-8.638, 8.638, -2.29], [0.0, 0.0, -2.29], [-8.638, 6.478, -0.764], [0.0, 6.478, -0.764], [-4.319, 6.478, -0.764], [-8.638, 10.797, -0.764], [0.0, 2.16, -0.764], [-2.16, 6.478, 0.764], [2.16, 2.16, 0.764], [-2.16, 2.16, 0.764], [-6.478, 6.478, 0.764], [-6.478, 10.797, 0.764], [-6.478, 4.319, 2.29], [2.16, 4.319, 2.29], [-2.16, 4.319, 2.29], [-6.478, 8.638, 2.29], [-10.797, 8.638, 2.29], [0.0, 4.319, 3.818], [-8.638, 8.638, 3.818], [0.0, 0.0, 3.818], [-4.319, 4.319, 3.818], [-4.319, 8.638, 3.818], [0.0, 6.478, 5.344], [-8.638, 10.797, 5.344], [0.0, 2.16, 5.344], [-4.319, 6.478, 5.344], [-8.638, 6.478, 5.344], [2.161, 2.202, 6.861], [-6.478, 6.508, 6.875], [-6.479, 10.763, 6.875], [-2.16, 2.156, 6.883], [-2.164, 6.433, 6.864], [-2.151, 8.622, 8.334], [-10.819, 8.652, 8.332], [-2.21, 4.304, 8.428], [2.188, 4.328, 8.431], [-6.477, 8.636, 8.455], [-0.016, 4.322, 9.905], [-4.242, 8.627, 9.916], [-12.893, 8.664, 9.953], [-4.405, 4.295, 9.962], [-8.721, 8.659, 9.898], [-0.067, 6.435, 11.529], [0.019, 2.195, 11.511], [-8.645, 6.492, 11.407], [-8.625, 10.804, 11.459], [-4.334, 6.473, 11.47], [2.243, 2.971, 13.166], [-2.263, 5.468, 13.099], [-6.429, 10.197, 13.117], [-2.179, 2.035, 13.275], [-6.53, 6.921, 13.164], [-5.834, 4.006, 14.156], [-11.773, 8.79, 14.044], [-4.732, 5.321, 16.828], [-9.679, 10.058, 16.368], [-1.502, 6.242, 16.614], [-13.071, 9.057, 16.899], [-2.573, 2.807, 16.73], [-7.24, 7.711, 16.571], [0.749, 3.664, 16.822], [-10.544, 6.786, 16.413], [-3.84, 8.759, 16.644], [-8.174, 11.602, 19.746], [-9.153, 8.27, 19.324], [-2.06, 1.023, 19.686], [-11.493, 10.616, 19.624], [-4.463, 3.372, 19.571], [-1.048, 4.336, 19.744], [-6.879, 5.828, 19.537], [-3.501, 6.705, 19.845], [-5.815, 9.152, 19.479]]}}, {"contact_face": "(111)", "contact_strains_percent": [3.7, -0.2], "area_angstrom2": 56.0, "formula": "As24In21Pb21", "electron_barrier_eV": -0.18, "hole_barrier_eV": 0.43, "interface_energy_J_per_m2": 0.49, "k_mesh": [6, 4, 1], "largest_force_eV_per_angstrom": 0.095, "relaxation_settled": true, "thickest_mixed_layer_angstrom": 0.0, "contact_atoms": 21, "contact_atoms_over_3.6_angstrom_from_the_semiconductors": 15, "structure_from_the_learned_potential": {"lattice_angstrom": [[4.319, 4.319, 0.0], [-8.638, 4.319, 0.0], [1.352, -1.296, 36.04]], "species": ["Pb", "Pb", "Pb", "Pb", "Pb", "Pb", "Pb", "Pb", "As", "As", "As", "In", "In", "In", "As", "As", "As", "In", "In", "In", "As", "As", "As", "In", "In", "In", "As", "As", "As", "In", "In", "In", "As", "As", "As", "In", "In", "In", "As", "As", "As", "In", "In", "In", "As", "As", "As", "In", "In", "In", "As", "As", "As", "Pb", "Pb", "Pb", "Pb", "Pb", "Pb", "Pb", "Pb", "Pb", "Pb", "Pb", "Pb", "Pb"], "cartesian_positions_angstrom": [[-0.88, 5.381, -14.616], [-3.572, 8.141, -14.422], [-4.426, 4.528, -14.546], [1.566, 2.885, -14.32], [-1.756, 1.934, -14.406], [-2.213, 6.46, -11.627], [-5.612, 6.46, -11.579], [-3.067, 2.151, -11.519], [2.17, 4.304, -10.016], [-2.186, 4.257, -9.924], [-6.445, 4.357, -9.94], [0.025, 4.248, -8.422], [-0.012, 0.06, -8.428], [-4.322, 4.314, -8.337], [-4.319, 6.517, -6.889], [0.002, 2.152, -6.847], [0.002, 6.432, -6.887], [-2.16, 2.16, -5.344], [-2.16, 6.478, -5.344], [2.16, 2.16, -5.344], [-2.16, 4.319, -3.818], [-6.478, 4.319, -3.818], [2.16, 4.319, -3.818], [-4.319, 8.638, -2.29], [0.0, 4.319, -2.29], [-4.319, 4.319, -2.29], [0.0, 2.16, -0.764], [-4.319, 2.16, -0.764], [-4.319, 6.478, -0.764], [-2.16, 6.478, 0.764], [-6.478, 6.478, 0.764], [-2.16, 2.16, 0.764], [-6.478, 4.319, 2.29], [2.16, 4.319, 2.29], [-2.16, 4.319, 2.29], [0.0, 4.319, 3.818], [-4.319, 4.319, 3.818], [0.0, 0.0, 3.818], [-4.319, 2.16, 5.344], [-4.319, 6.478, 5.344], [0.0, 2.16, 5.344], [-6.476, 6.514, 6.86], [-2.161, 2.164, 6.878], [-2.164, 6.456, 6.861], [-6.479, 4.326, 8.344], [2.205, 4.329, 8.427], [-2.205, 4.318, 8.426], [-0.002, 4.328, 9.87], [-8.554, 4.322, 9.942], [-4.404, 4.356, 9.94], [0.052, 2.199, 11.465], [-0.065, 6.464, 11.451], [-4.325, 6.5, 11.532], [2.157, 3.037, 13.095], [-2.169, 5.572, 13.041], [-2.171, 2.11, 13.143], [-2.345, 6.9, 15.93], [-5.72, 5.902, 15.838], [-0.468, 0.767, 15.955], [0.247, 4.24, 16.078], [-3.21, 3.462, 16.147], [-1.126, 2.657, 18.761], [2.386, 3.533, 18.608], [-3.769, 5.373, 18.959], [-0.331, 6.18, 18.806], [-7.166, 4.457, 18.777]]}, "structure_relaxed_in_r2scan": {"lattice_angstrom": [[4.319, 4.319, 0.0], [-8.638, 4.319, 0.0], [1.577, -1.103, 36.003]], "species": ["Pb", "Pb", "Pb", "Pb", "Pb", "Pb", "Pb", "Pb", "As", "As", "As", "In", "In", "In", "As", "As", "As", "In", "In", "In", "As", "As", "As", "In", "In", "In", "As", "As", "As", "In", "In", "In", "As", "As", "As", "In", "In", "In", "As", "As", "As", "In", "In", "In", "As", "As", "As", "In", "In", "In", "As", "As", "As", "Pb", "Pb", "Pb", "Pb", "Pb", "Pb", "Pb", "Pb", "Pb", "Pb", "Pb", "Pb", "Pb"], "cartesian_positions_angstrom": [[-0.444, 5.349, -14.725], [-3.784, 8.284, -14.466], [-4.802, 4.431, -14.427], [1.672, 2.843, -14.161], [-1.527, 2.115, -14.434], [-2.238, 6.479, -11.687], [-5.564, 6.534, -11.443], [-3.024, 2.148, -11.574], [2.169, 4.372, -9.944], [-2.175, 4.272, -9.953], [-6.458, 4.345, -9.94], [0.003, 4.262, -8.426], [0.011, 0.063, -8.405], [-4.312, 4.306, -8.375], [-4.319, 6.504, -6.884], [0.003, 2.168, -6.837], [-0.002, 6.439, -6.878], [-2.16, 2.16, -5.344], [-2.16, 6.478, -5.344], [2.16, 2.16, -5.344], [-2.16, 4.319, -3.818], [-6.478, 4.319, -3.818], [2.16, 4.319, -3.818], [-4.319, 8.638, -2.29], [0.0, 4.319, -2.29], [-4.319, 4.319, -2.29], [0.0, 2.16, -0.764], [-4.319, 2.16, -0.764], [-4.319, 6.478, -0.764], [-2.16, 6.478, 0.764], [-6.478, 6.478, 0.764], [-2.16, 2.16, 0.764], [-6.478, 4.319, 2.29], [2.16, 4.319, 2.29], [-2.16, 4.319, 2.29], [0.0, 4.319, 3.818], [-4.319, 4.319, 3.818], [0.0, 0.0, 3.818], [-4.319, 2.16, 5.344], [-4.319, 6.478, 5.344], [0.0, 2.16, 5.344], [-6.477, 6.509, 6.869], [-2.162, 2.154, 6.885], [-2.163, 6.447, 6.871], [-6.493, 4.322, 8.35], [2.175, 4.322, 8.431], [-2.211, 4.308, 8.422], [-0.025, 4.32, 9.914], [-8.584, 4.332, 9.948], [-4.406, 4.34, 9.947], [-0.046, 2.177, 11.491], [-0.089, 6.467, 11.47], [-4.346, 6.501, 11.492], [2.129, 2.849, 13.142], [-2.225, 5.519, 13.015], [-2.246, 1.934, 13.22], [-2.081, 6.946, 15.842], [-5.454, 5.966, 15.911], [-0.068, 0.536, 15.668], [0.116, 3.924, 16.058], [-3.174, 3.528, 16.095], [-1.167, 2.976, 19.025], [2.378, 3.756, 18.301], [-3.811, 5.362, 19.086], [-0.32, 6.269, 18.804], [-7.221, 4.429, 18.608]]}}], "notes_on_the_results": {"notes": ["in cells 1, 2 and 3 the two interfaces together are rich in the semiconductor's anions, as the search could choose among a face's endings and add atoms; a real contact with fewer to draw on could have another barrier", "at electron barriers under 0.11 eV the Fermi level is inside r²SCAN's own conduction band, whose electrons may hold the barrier up", "the search could add or remove atoms at the chemical potentials given, as if from a reservoir, and the interface energy includes what that gained; had the two crystals been their only source, with pure elements left over, the same cells would give 0.63 J/m², or less if those elements reacted in turn"]}, "run_times": ["structure search with the learned potential PET-MAD, 3 runs (66 to 131 atoms): 465 to 828 s each on 16 vCPUs (AMD EPYC).", "r²SCAN relaxation in our DFT code, 3 runs (66 to 131 atoms): 113 to 199 s each on 16 vCPUs (AMD EPYC).", "r²SCAN single point in our DFT code (131 atoms): 1,092 s on 60 vCPUs (Intel Xeon).", "r²SCAN single point in our DFT code, 2 runs (66 to 126 atoms): 131 to 157 s each on 16 vCPUs (AMD EPYC, Intel Xeon)."]}